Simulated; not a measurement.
{"formula": "NaBaCeCl6", "space_group": "P-31c", "property": "effective masses", "method": {"name": "r²SCAN+U without spin–orbit coupling or phonons, as the bare bands' conductivity masses, averaged over each edge's carriers at 300 K", "program": "The DFT code and BoltzTraP2 26.3.1"}, "notes": ["A carrier's mass is the harmonic mean over directions.", "The distance to the next band is the least at one k-point, among the states within 0.1 eV of the edge.", "A density-of-states mass is that of one band with both spins which would hold as many carriers.", "The moments are held in their order, which a real crystal may have lost at 300 K. Another order, even of nearly the same energy, can halve or double a heavy mass.", "Values are capped at 50 mₑ. A heavier mass is only rough, and the interpolation's noise can make it far too light.", "These masses can depend strongly on the U, and with the same U two codes differed by a quarter in one of our tests. Real carriers in such a crystal may hop as small polarons, which are left out.", "The remaining notes are on the crystal's structure and ground state.", "In our tests on UO₂, CeO₂ and CeF₃, the gap in r²SCAN+U was about 1 to 3 eV too narrow (against the measured gaps in Chen and Kaltsoyannis, J. Phys. Chem. C 126, 11426, 2022; Lukens et al., Chemical Science, 2023; and Itoh et al., Journal of Luminescence, 2009).", "r²SCAN+U can choose the wrong magnetic order, or give one to a crystal that really has none."], "caution": "Some of these results are doubtful; see the notes after them.", "values": {"electron_mass_mₑ": "over 50", "electron_masses_by_direction_mₑ": {"in the ab plane": "over 50", "along c": "over 50"}, "electron_density_of_states_mass_mₑ": 30, "effective_density_of_conduction_states_at_300_K_per_cm3": 4.1e+21, "conduction_bottom_at": "M", "distance_to_the_next_conduction_band_of_its_spin_eV": 0.0, "distance_to_the_conduction_bottom_of_the_other_spin_eV": 0.85, "hole_mass_mₑ": "over 50", "hole_density_of_states_mass_mₑ": 26, "effective_density_of_valence_states_at_300_K_per_cm3": 3.3e+21, "valence_top_at": "Γ", "distance_to_the_next_valence_band_of_its_spin_eV": 0.0, "distance_to_the_valence_top_of_the_other_spin_eV": 2.19}, "structure": {"cell": {"a": 7.149, "c": 13.286}, "sites": [["Na", "2c", "1/3", "2/3", 0.25], ["Ba", "2b", 0, 0, 0], ["Ce", "2d", "2/3", "1/3", 0.25], ["Cl", "12i", 0.0026, 0.356, 0.6332]], "relaxed_in": "r²SCAN+U (U = 1 eV on Ce)", "starting_structure": "a calculated one from the Alexandria database"}, "ground_state": {"method": "r²SCAN+U", "program": "dft", "energy_above_hull_meV_per_atom": 55, "magnetic_order": "ferromagnetic", "kind_of_order_is_decided_in_this_method": false}, "notes_on_the_results": {"notes": ["Electrons, whose edge lies at M: 430 mₑ in the ab plane and 230 along c, with a harmonic mean of 330. Their density-of-states mass, that of one band with both spins which would hold as many carriers as all their valleys do, is 29.8 mₑ. At the edge's own wavevector, the next band of its spin lies 0.03 eV higher. Among the states within 0.1 eV of the edge, that vertical distance falls to zero. The other spin's edge lies about 0.85 eV higher.", "The valence band comes within 0.02 eV of its top at M too.", "Holes, whose edge lies at Γ: over 100000 mₑ in all directions. Their band comes within 0.02 eV of that edge at M, where the gap counts as direct. Their density-of-states mass, that of one band with both spins which would hold as many carriers as all their valleys do, is 25.9 mₑ. Two bands of one spin meet at the edge, to within 5 meV. The other spin's edge lies about 2.19 eV lower.", "The gap of these bands, 2.16 eV, is well under HSE06's, 4.84, so their edges may be other states than the real ones, or have other shapes.", "The conduction band may be cerium's 4f, which r²SCAN misplaces.", "The interpolation failed our checks on a uniform k-mesh of 144 points, so these masses are from one of 320, with any finer points near the band edges.", "A check of the slopes at some points suggests that the interpolation makes the electrons about 11% too heavy.", "The remaining notes are on the crystal's structure and ground state.", "The magnetic order is undecided, since the lowest states are too close to rank with confidence. The spins lie 7.1 Å or more apart and hardly couple, so they would be paramagnetic at all but the lowest temperatures."], "on_the_method": {"known_error": "We have no test on magnets or on bands as narrow as its electrons' and holes', whose masses depend strongly on the functional and the U, and whose real carriers often hop as small polarons."}}, "run_times": {"this_property": ["r²SCAN+U single point with band energies, 10 runs (18 atoms, 75 k-points, spin-polarised): from 16 s (bands at 1 k-point) to 6.0 min (bands at 320 k-points) on 16 vCPUs, summing to 21 min.", "BoltzTraP2, band interpolation and Boltzmann transport, 2 runs (18 atoms, 8 bands): 3 s (40 irreducible k-points) and 4 s (24 irreducible k-points) on 4 vCPUs (Intel Xeon).", "Together these used 5.5 vCPU-hours."]}}